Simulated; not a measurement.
{"formula": "SrGa2", "space_group": "Imma", "property": "electric field gradients and quadrupole couplings", "method": {"name": "r²SCAN", "program": "dft", "known_error": "In our tests on 74 crystals, 83 quadrupole couplings of various elements lay typically 10% from the measured ones, and within 25% four times in five, though small ones can be far off."}, "notes": ["The gradients are for atoms at rest. Vzz is the tensor's principal value of largest size. A coupling is the size of eQVzz/h, for the isotope's tabulated quadrupole moment Q (Stone, IAEA, INDC(NDS)-0833, 2021)."], "caution": "Some of these results are doubtful; see the notes after them.", "values": {"sites": {"Sr": {"Vzz_1e21_V_per_m2": 2.98, "asymmetry": 0.05, "isotope": "87Sr", "quadrupole_coupling_size_MHz": 22.0, "highest_NQR_line_MHz": 3.66}, "Ga": {"Vzz_1e21_V_per_m2": -1.26, "asymmetry": 0.17, "Vzz_axis": "at 37° to its shortest bond (to Ga)", "isotope": "69Ga", "quadrupole_coupling_size_MHz": 5.22, "highest_NQR_line_MHz": 2.63}}}, "structure": {"cell": {"a": 4.71, "b": 7.738, "c": 7.711}, "sites": [["Sr", "4e", 0, 0.25, 0.0476], ["Ga", "8h", 0, 0.069, 0.6604]], "relaxed_in": "r²SCAN", "starting_structure": "a calculated one from the Alexandria database"}, "ground_state": {"method": "r²SCAN", "program": "dft", "energy_above_hull_meV_per_atom": 49, "magnetic_order": "none"}, "notes_on_the_results": {"notes": ["By Löwdin's projections, Ga's p orbital along the axis of Vzz holds 0.75 electrons, and the two across it 0.70 each on average. These counts move charge from anions to cations, so they compare only between sites with like neighbours, and to about 0.03 electron. In our tests an imbalance of under 0.2 electron followed the gradient poorly.", "At Sr, a coarser mesh of k-points may change the gradient by up to a quarter, or by 0.04 × 10²¹ V/m² where it is small.", "The remaining notes are on the crystal's structure and ground state.", "The crystal lies 49 meV per atom above another structure of this formula, one from the Materials Project in space group P6/mmm."]}, "run_times": {"this_property": ["r²SCAN single point with electric field gradients (6 atoms, 2,916 k-points): 12 s on 16 vCPUs (Intel Xeon).", "r²SCAN single point with electric field gradients (6 atoms, 1,296 k-points): 26 s on 4 vCPUs (Intel Xeon).", "r²SCAN single point (6 atoms, 768 k-points): 20 s on 4 vCPUs (Intel Xeon).", "Together these used 6.3 vCPU-minutes."]}}